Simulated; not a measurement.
{"step": "Mo(C6H6)2* → Mo(C6H6)* + C6H6*", "abbreviations": {"C6H6": "benzene, C6H6"}, "face": "tetragonal MoSi₂(112)", "about": "Part of a network of reactions for the thermal atomic layer deposition of MoSi2 on itself. The slab was cut from the crystal at rev-vdW-DF2's lattice (a = 3.215, c = 7.867 Å), and is 8.3 Å thick, with its lowest 57% of atoms held and Si outermost. In rev-vdW-DF2 it had the lowest surface energy of 19 endings of 9 low-index faces that aren't polar, each in its smallest cell, at chemical potentials midway between those of the film's equilibria with its two neighbouring solids. In rev-vdW-DF2's tests of this slab with Cl, CO and an adatom, a finer k-mesh than the energies' moved an energy of adsorption by up to 0.02 eV (1.8%), a wider cell (where the site was the same) by 0.03 eV (2.3%), and more held layers by 0.09 eV (7.4%), where the percentages are of those energies' mean size. Its outer atoms shift off their symmetric places, in patterns that lie within 0.02 eV a cell of one another. The film is taken to be this form of the crystal, though it may grow in another, or be amorphous.", "method": "Plane-wave PAW DFT in our DFT code. rev-vdW-DF2 made the structures and vibrations, from starts that learned potentials proposed, and r²SCAN+rVV10, optB88-vdW and RPBE are single points on those structures. optB88-vdW is close kin to rev-vdW-DF2, so their agreement shows little, and RPBE has no dispersion, so it binds large fragments too weakly. A star marks what is adsorbed. Each fragment is alone in its cell on a clean face, where a film that grows is crowded and rough. Energies are electronic, with no zero-point energy unless they say so. The slab is Mo32Si80, with its lowest 64 atoms held, in a cell of 1.65 nm² by 27.5 Å, with a dipole correction. Its k-mesh is 2×2 shifted for structures and 2×2 shifted for energies, which are extrapolated from a Gaussian smearing of 0.2 eV. Each energy had a search for lower electronic states. rev-vdW-DF2's also tested for a magnet, and the other methods have spin only where it found one. Wavenumbers are with the slab held still, so by the reduced mass the stretch of a bond to one of its atoms is too low, by up to about half where that atom is much the lighter. Reactants and products are each at their lowest found, and apart, from runs that aren't among those timed here. For a metal complex that any cycle doses, a whole silane, H2, O2, O3 and N2O, that is only among the forms in which it lands from the gas. Free molecules and solids were relaxed in rev-vdW-DF2 too, in cells and meshes of their own, and each method has one cutoff for them and the slab. Atoms count as bonded within 1.22 times the sum of their covalent radii plus 0.1 Å, and hollows of different stacking aren't told apart.", "search": "The learned potential PET-MAD began 64 scans, and refined the lowest. Another learned potential climbed from 32 copies of the lowest tops. DFT tried 4 of the lowest paths, and a lower one may exist. Moves between sites and conformers are taken to be faster than the step. One calculator jumped between all these structures, which is the likely cause of any warning on its trajectory's energy.", "known_errors": ["Against 15 barriers of small molecules on Ru, Rh, Ir and NiAl, derived from measurements (three are those of functionals that match molecular beams, one of them RPBE), the mean absolute error was 0.41 eV (46% of the mean size) in rev-vdW-DF2, 0.50 (55%) in r²SCAN+rVV10, 0.35 (39%) in optB88-vdW and 0.16 (18%) in RPBE. On average rev-vdW-DF2 put the 7 from the gas 0.56 eV (77%) too low, the 5 splittings on the surface 0.29 eV (31%) too low and the 3 recombinations 0.28 eV (22%) too high. In rev-vdW-DF2, 29 differences between them of over 0.2 eV (0.87 on average) were 58% off, and 86% had the right sign. So rev-vdW-DF2 missed our pass mark (0.2 eV and 25%, with differences under 50% off and 85% right in sign). RPBE met it. Trends between faces are barely tested. No measured case had a halogen, a precursor or a large ligand, or was on Mo or a silicide.", "In all 26 whole reactions that were checked against tabulated enthalpies (of metal halides, carbonyls and RuO₄), all four methods put the way from the gaseous precursor to the film too far uphill, by a mean 1.6 to 1.9 eV a molecule (47% to 57% of the mean size). Their spread doesn't show this error, and how it's shared among the steps is unknown.", "A random 162 steps were searched again on PET-MAD alone, about three times as hard and from another seed. In rev-vdW-DF2 its top was over 0.1 eV lower (about 14% of a typical barrier) in 24, and that much higher in 11. Only 10 of the lower ones were converged saddles that lead to the products, and those were at most 0.5 eV lower.", "As a test of the program alone, VASP made r²SCAN+rVV10 single points on the same structures for 1099 steps of smaller fragments without spin. Its barriers differed from our DFT code's by a mean 0.004 eV (0.6% of their mean size), and by at most 0.03."], "outcome": "On the lowest proposed path DFT couldn't converge this step's saddle, so the barrier is only an estimate, which may be too high or too low. The top is no stationary point: DFT relaxed it with its reacting coordinates held where PET-MAD's path was highest, and with springs on any other bond within the adsorbate that was about to part. Its distances from the slab were held too, as a first relaxation slid away from that point or was otherwise unsound. ", "reaction_energy_eV": {"rev-vdW-DF2": -3.19, "r²SCAN+rVV10": -3.44, "optB88-vdW": -3.04, "RPBE": -2.7, "range": "0.74 eV, 24% of their mean size (0.40 eV without RPBE)", "signs": "agree"}, "in_rev-vdW-DF2": {"apart": {"Mo(C6H6)2*": "no bond to the slab", "Mo(C6H6)*": "Mo to 2 Mo and 5 Si", "C6H6*": "C to 1 Si (×2)"}, "at_the_top": {"bonds_to_the_slab_Å": {"C8–Si(s)": [1.94]}, "own_bonds_Å": {"C2–C4": 1.37, "Mo1–C6": 2.14, "C4–C6": 1.42, "Mo1–C8": 2.49, "C6–C8": 1.49, "Mo1–H9": 2.06, "C8–H9": 1.16, "C8–C10": 1.48, "C2–C12": 1.43, "C10–C12": 1.36, "Mo1–C14": 2.23, "Mo1–C16": 2.2, "C14–C16": 1.43, "Mo1–C18": 2.15, "C16–C18": 1.43, "Mo1–C20": 2.17, "C18–C20": 1.44, "Mo1–C22": 2.2, "C20–C22": 1.43, "Mo1–C24": 2.22, "C14–C24": 1.43, "C22–C24": 1.43}, "bader_charge_e": -0.27, "bader_charges_e": {"Mo1": 1.13, "C2": -0.02, "C4": -0.02, "C6": -0.29, "C8": -0.6, "C10": -0.04, "C12": -0.01, "C14": -0.14, "C16": -0.13, "C18": -0.15, "C20": -0.15, "C22": -0.15, "C24": -0.14}, "work_function_eV": {"clean": 4.59, "with_it": 3.81}, "moment_of_the_cell_μB": 0.33, "largest_move_of_a_slab_atom_Å": 0.13, "wavenumbers_cm-1": "29 33 45 51 56 69 85 93 146 181 216 299 367 390 392 433 441 451 503 561 570 589 607 621 633 708 757 777 787 792 822 824 844 862 868 893 919 942 956 973 974 984 987 993 998 1106 1114 1116 1123 1150 1168 1293 1301 1312 1377 1385 1395 1402 1430 1443 1453 1465 1579 2383 2664 3031 3066 3070 3072 3086 3087 3092 3099 3103 3105"}}, "notes": ["Mo(C6H6)2* is taken as it lands from the gas, with no full bond from its Mo to the slab. A form with one may be much lower, and may be the one in which it lands on another face.", "Whatever has over nine atoms other than H is in a wider cell than the rest. Each energy is taken against its own cell's clean slab.", "In RPBE the reactant lies above the free molecule at this structure, so that method's rates here mean little."], "run_times": ["a search for a fragment's poses with the learned potential PET-MAD (137 atoms): 1,403 s on 16 vCPUs (AMD EPYC).", "a search for a step's saddles with the learned potential PET-MAD (137 atoms): 6,941 s on 16 vCPUs (AMD EPYC).", "rev-vdW-DF2 search for a saddle and its ends in our DFT code, with the learned potential PET-MAD choosing the steps (137 atoms): 14,088 s on 16 vCPUs (AMD EPYC).", "rev-vdW-DF2 relaxation of a slab in our DFT code (112 atoms): 64 s on 16 vCPUs (AMD EPYC).", "rev-vdW-DF2 single point on a slab in our DFT code, with a search for lower electronic states, 3 runs (112 to 137 atoms): 41 to 422 s each on 16 vCPUs (AMD EPYC).", "r²SCAN+rVV10 single point on a slab in our DFT code, with a search for lower electronic states, 2 runs (112 to 137 atoms): 120 to 276 s each on 16 vCPUs (AMD EPYC, Intel Xeon).", "optB88-vdW single point on a slab in our DFT code, with a search for lower electronic states, 2 runs (112 to 137 atoms): 40 to 333 s each on 16 vCPUs (AMD EPYC).", "RPBE single point on a slab in our DFT code, with a search for lower electronic states, 2 runs (112 to 137 atoms): 36 to 195 s each on 16 vCPUs (AMD EPYC).", "searches for saddles and their ends with a learned potential, and not DFT (137 atoms): 37 s on one shared H100.", "rev-vdW-DF2 relaxation of a held top in our DFT code, with the learned potential PET-MAD choosing the steps (137 atoms): 571 s on 16 vCPUs (AMD EPYC).", "rev-vdW-DF2 force constants of an adsorbate by finite differences in our DFT code, 5 runs (137 atoms): 1,454 to 2,042 s each on 16 vCPUs (AMD EPYC, Intel Xeon)."]}